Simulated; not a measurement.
{"formula": "Ca2PtGeSi2", "space_group": "Fmmm", "property": "relaxed structure and formation energy", "method": {"name": "r²SCAN", "program": "dft", "known_error": "On alloys and other crystals with few anions or none in our tests, it missed measured formation enthalpies by 0.05 eV per atom and volumes by 1.5% on average. Its competing phases and elements may have used any of our builds. Put on one zero, their energies agreed within 0.13 meV per atom in nine of ten, but about one magnetic run in fifty ended in another state."}, "notes": ["A learned potential took the relaxation's first steps, and DFT finished it. No distortion of lower symmetry was looked for, except any that an order of spins or orbitals brings, so the crystal may be unstable against one.", "The values with spin–orbit coupling rest on a further run, with no atom moved. All the others leave it out.", "The hull is built from a list of measured and predicted phases of these elements, in the same method. Most of those were relaxed by a learned potential and then loosely by DFT, which in a few left the potential's cell as it was.", "In our tests the cohesive energies of 22 transition metals missed by 0.4 eV per atom on average, and a compound carries its elements' errors in proportion.", "The states at the Fermi level are averaged over about 0.1 eV.", "A label such as Ca1 counts that element's sites, in the structure's order.", "The formation energy is relative to fcc Ca, fcc Pt, diamond Ge and diamond Si.", "Our list of phases has no other structure of this formula, so none was compared."], "values": {"formation_energy_eV_per_atom": -0.829, "energy_above_hull_meV_per_atom": 9, "cohesive_energy_eV_per_atom": 4.67, "band_gap_eV": 0.0, "states_at_fermi_level_per_eV_per_atom": 0.32, "unenhanced_sommerfeld_coefficient_mJ_per_K2_per_mol_of_atoms": 0.76, "density_g_per_cm3": 5.28, "volume_Å3_per_atom": 21.19, "magnetic_order": "none", "formation_energy_with_spin_orbit_eV_per_atom": -0.821, "band_gap_with_spin_orbit_eV": 0.0, "states_at_fermi_level_with_spin_orbit_per_eV_per_atom": 0.33, "dimensions_of_bonding": 3, "is_polar": false, "nearest_neighbours_Å": {"Pt–Si": 2.33, "Ge–Si": 2.4, "Ca–Si": 3.16, "Ca–Ge": 3.22}, "neighbours": {"Ca1": "4 Ge at 3.22 Å, 4 Pt at 3.23 Å and 4 Si at 3.23 Å", "Ca2": "8 Si (4 at 3.16 and 4 at 3.25 Å), 2 Pt at 3.16 Å and 2 Ge at 3.22 Å", "Pt": "2 Si at 2.33 Å, 1 Ge at 2.45 Å and 6 Ca (2 at 3.16 and 4 at 3.23 Å)", "Ge": "2 Si at 2.40 Å, 1 Pt at 2.45 Å and 6 Ca at 3.22 Å", "Si": "1 Pt at 2.33 Å, 1 Si at 2.34 Å, 1 Ge at 2.40 Å and 6 Ca (2 at 3.16, 2 at 3.23 and 2 at 3.25 Å)"}, "lowest_mixture_of_other_formulas": [{"formula": "Ca2PtSi3", "space_group": "P6/mmm", "share_of_atoms": 0.5, "formation_energy_eV_per_atom": -0.848, "structure_is_by_analogy": true}, {"formula": "CaPtGeSi", "space_group": "Cmcm", "share_of_atoms": 0.333, "formation_energy_eV_per_atom": -0.863, "structure_is_by_analogy": true}, {"formula": "CaGe", "space_group": "Cmcm", "share_of_atoms": 0.167, "formation_energy_eV_per_atom": -0.757, "structure_is_from": "the Materials Project"}], "energy_above_that_mixture_meV_per_atom": 9}, "structure": {"cell": {"a": 8.228, "b": 8.655, "c": 14.285}, "sites": [["Ca", "8f", 0.25, 0.25, 0.25], ["Ca", "8h", 0, 0.2457, 0], ["Pt", "8i", 0, 0, 0.1638], ["Ge", "8i", 0, 0, 0.3353], ["Si", "16n", 0.2457, 0, 0.082]], "relaxed_in": "r²SCAN", "before_relaxation": {"source": "a calculated one from the Open Quantum Materials Database", "space_group": "Fmmm", "cell": {"a": 8.294, "b": 8.608, "c": 14.379}, "sites": [["Ca", "8f", 0.25, 0.25, 0.25], ["Ca", "8h", 0, 0.2443, 0], ["Pt", "8i", 0, 0, 0.1634], ["Ge", "8i", 0, 0, 0.3351], ["Si", "16n", 0.2467, 0, 0.0817]]}}, "notes_on_the_results": {"notes": ["No moments survive from a start with parallel spins."]}, "run_times": {"relaxation_and_ground_state": ["The learned potential PET-MAD, first guess at the structure, which DFT may not use (12 atoms): 12 s on 4 vCPUs (AMD EPYC).", "r²SCAN single point, 3 runs (12 atoms): from 8 s (147 k-points, light settings) to 13 s (147 k-points, spin-polarised, light settings) on 4 vCPUs (AMD EPYC), summing to 34 s.", "r²SCAN single point (12 atoms, 360 k-points): 11 s on 16 vCPUs (AMD EPYC).", "r²SCAN relaxation (12 atoms, 189 k-points, 6 steps): 10 s on 16 vCPUs (AMD EPYC).", "r²SCAN single point with band energies (12 atoms, 192 k-points, bands at 160 k-points): 15 s on 16 vCPUs (AMD EPYC).", "r²SCAN single point with density of states (12 atoms, 75 k-points, 600-point k-mesh for the density of states): 11 s on 16 vCPUs (AMD EPYC).", "r²SCAN+SOC single point with density of states (12 atoms, 75 k-points, 600-point k-mesh for the density of states): 34 s on 16 vCPUs (AMD EPYC).", "Together these used 25 vCPU-minutes."]}}